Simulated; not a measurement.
{"formula": "CaTeF6", "space_group": "Fm-3m", "property": "large polarons", "method": {"name": "r²SCAN, by Fröhlich's model and Feynman's solution of it, from the band masses, the Born charges and the vibrations at Γ", "program": "dft", "known_error": "In our tests on six simple semiconductors and halides, the electrons' coupling lay within 20% of the value that follows from measurements in five (listed by Devreese, arXiv:cond-mat/0004497) and was half of it in CuCl (whose measured phonon we took from memory), and holes, edges of d or f bands and compounds of Pb, Bi or Po weren't tested."}, "notes": ["Spin–orbit coupling is left out. Where an edge is made of the levels of Te, other than s levels, it can change that carrier's mass severalfold, and the other values change with the mass.", "Masses are in electron masses, at the polar phonons' energy from each band edge, and α is the Fröhlich coupling. The model leaves out short-range forces, which can trap a carrier whatever its α.", "The remaining notes are on the crystal's structure and ground state.", "The gap of a halide in r²SCAN is typically 25 to 35% too narrow, by our tests.", "With spin–orbit coupling a gap in r²SCAN is usually too narrow, so it needn't be nearer the real one than the gap without."], "caution": "Some of these results are doubtful; see the notes after them.", "structure": {"cell": {"a": 8.66}, "sites": [["Ca", "4a", 0, 0, 0], ["Te", "4b", 0.5, 0.5, 0.5], ["F", "24e", 0.2602, 0, 0]], "relaxed_in": "r²SCAN", "starting_structure": "a calculated one, made by putting other elements into a structure from the Materials Project or the Crystallography Open Database and relaxing it with the learned potential PET-OMat"}, "values": {"electron_frohlich_coupling": null, "electron_polaron_binding_meV": null, "electron_polaron_mass_m_e": null, "hole_frohlich_coupling": null, "hole_polaron_binding_meV": null, "hole_polaron_mass_m_e": null, "mean_longitudinal_polar_phonon_meV": null}, "ground_state": {"method": "r²SCAN", "program": "dft", "energy_above_hull_meV_per_atom": 105, "magnetic_order": "none"}, "notes_on_the_results": {"notes": ["A vibration at Γ is too near zero to tell whether the crystal would distort. It lies at 19i cm⁻¹, and its kinetic energy is 100% F.", "ε∞ is 2.12. What follows is for the undistorted crystal, and leaves out any vibration that stays imaginary with the long wave's own field. By the others, 1/ε∞ − 1/ε₀, as a mean over directions, is 0.320. The longitudinal polar modes that screen most lie at about 65 meV. Of all this, only ε∞ counts as a value.", "Electrons, at L: the conductivity mass is 1.3, and α uses ⟨√m⟩² = 1.3. Summed over the polar modes, α is 5.45, and with a mean phonon of 63 meV the length √(ħ/2mω) is 6.7 Å. The polaron is bound by 374 meV, and its mass is 6.6. With the band's anisotropy, the coupling is taken to add to the polaron's mass as α = 5.53 would in a round band. The polaron's mass is unsure, since at so strong a coupling it rises steeply with any error in α, and the carrier may trap itself. None of these numbers for the electrons counts as a value, since the crystal may distort.", "Holes, at L: the conductivity mass is 1.6, and α uses ⟨√m⟩² = 1.6. Summed over the polar modes, α is 5.94, and with a mean phonon of 63 meV the length √(ħ/2mω) is 6.2 Å. The polaron is bound by 418 meV, and its mass is 11. The polaron's binding and mass are unsure, since so strongly coupled a carrier may well trap itself and hop, which a large polaron's model doesn't describe. None of these numbers for the holes counts as a value, since the crystal may distort."]}, "run_times": {"this_property": ["r²SCAN DFPT Γ-point phonons, permittivity and Born charges with their ground state (8 atoms, 4×4×4 k-mesh, further k-points of its own for the field's response): 38 s on 4 vCPUs (AMD EPYC).", "r²SCAN single point with band energies (8 atoms, 4×4×4 k-mesh, bands at 35 k-points): 8 s on 4 vCPUs (AMD EPYC).", "Together these used 3.1 vCPU-minutes."]}}